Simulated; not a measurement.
{"formula": "Ag5BiS5", "space_group": "C2/m", "property": "band gap", "method": {"name": "HSE06, without phonons or spin–orbit coupling, but for the values that name the coupling", "program": "dft", "known_error": "In our tests HSE06 closed several narrow gaps, of up to 0.3 eV, and an optical one of 0.75 eV. A zero can also be false where the real crystal has a lower symmetry."}, "notes": ["The calculation keeps the crystal's symmetry, so it could miss a gap that needs orbitals or charges to order, or atoms to pair."], "values": {"band_gap_eV": 0.0, "band_gap_with_spin_orbit_eV": 0.0}, "structure": {"cell": {"a": 11.975, "b": 5.294, "c": 7.613, "beta": 108.48}, "sites": [["Ag", "2a", 0, 0, 0], ["Ag", "4i", 0.3378, 0, 0.6816], ["Ag", "4i", 0.3445, 0, 0.1602], ["Bi", "2c", 0, 0, 0.5], ["S", "2d", 0, 0.5, 0.5], ["S", "4i", 0.1556, 0, 0.3021], ["S", "4i", 0.1749, 0, 0.8414]], "relaxed_in": "r²SCAN", "starting_structure": "a calculated one from the Alexandria database"}, "ground_state": {"method": "r²SCAN", "program": "dft", "energy_above_hull_meV_per_atom": 83, "band_gap_eV": 0.0, "band_gap_with_spin_orbit_eV": 0.0, "magnetic_order": "none"}, "notes_on_the_results": {"notes": ["When HSE06 is made self-consistent with spin–orbit coupling, there is still no gap."]}, "run_times": {"this_property": ["HSE06 single point with band energies (11 atoms, 75 k-points, bands at 8 k-points): 23 s on 16 vCPUs (AMD EPYC).", "HSE06 single point (11 atoms, 75 k-points): 26 s on 16 vCPUs (AMD EPYC).", "r²SCAN+SOC single point with band energies (11 atoms, 120 k-points, with a search for the band edges over many further k-points): 27 s on 16 vCPUs (AMD EPYC).", "HSE06+SOC single point with band energies (11 atoms, 75 k-points, bands at 4 k-points): 2.6 min on 32 vCPUs (AMD EPYC).", "Together these used 1.8 vCPU-hours."]}}